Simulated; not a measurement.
{"formula": "Sr3PtP2", "space_group": "Pnma", "property": "spin–orbit splittings at the band edges", "method": {"name": "r²SCAN with spin–orbit coupling", "program": "dft", "known_error": "In our tests on 11 semiconductors with no atom heavier than tellurium, r²SCAN's split-off energies were typically 5% under the measured ones (in Carrier and Wei, arXiv:cond-mat/0403409), while its gaps are usually too narrow, and its spin splittings have had only one test against measurement (Sakano et al., arXiv:1205.3005)."}, "notes": ["The bands, and so the gap, were made self-consistent with spin–orbit coupling, with no atom moved.", "The crystal has an inversion, which with time reversal keeps every level twofold, so no band's spins are split.", "Coordinates of k are in the reciprocal axes of the conventional cell."], "caution": "The crystal's structure or ground state is in some doubt; see the notes after the results.", "structure": {"cell": {"a": 11.854, "b": 4.376, "c": 12.034}, "sites": [["Sr", "4c", 0.0583, 0.25, 0.1196], ["Sr", "4c", 0.2083, 0.25, 0.8056], ["Sr", "4c", 0.3785, 0.25, 0.0505], ["Pt", "4c", 0.1203, 0.25, 0.3592], ["P", "4c", 0.3047, 0.25, 0.4848], ["P", "4c", 0.4718, 0.25, 0.813]], "relaxed_in": "r²SCAN+rVV10", "starting_structure": "a guess, made by putting other elements into a known structure and scaling its cell"}, "values": {"r²SCAN_gap_without_the_coupling_eV": 0.24, "r²SCAN_gap_with_the_coupling_eV": 0.27, "valence_top_at": "near k = (0, 0.02, 0.5)", "conduction_bottom_at": "Γ", "valence_spin_splitting_meV": 0, "valence_spin_splitting_coefficient_α_eV_Å": 0, "conduction_spin_splitting_meV": 0, "conduction_spin_splitting_coefficient_α_eV_Å": 0}, "ground_state": {"method": "r²SCAN+rVV10", "program": "dft", "energy_above_hull_meV_per_atom": 65, "magnetic_order": "none"}, "notes_on_the_results": {"notes": ["Without the coupling, the conduction edge at Γ has three levels within 284 meV. With it, the second pair of levels there lies 120 meV higher than the first, and the third 286 meV higher. The closest fit to one threefold level has a split-off energy of 35 meV. That doesn't count as a value, since unrelated levels can fit so small an energy by chance.", "Without the coupling, the valence edge isn't a threefold level that lies clear of the other bands, so it gets no split-off energy.", "The remaining notes are on the crystal's structure and ground state.", "In r²SCAN+rVV10, a gap as narrow as this crystal's is often half the real one, or less."]}, "run_times": {"this_property": ["r²SCAN single point (24 atoms, 20 k-points): 23 s on 4 vCPUs (Intel Xeon).", "r²SCAN single point (24 atoms, 84 k-points): 18 s on 16 vCPUs (Intel Xeon).", "r²SCAN single point with band energies, 3 runs (24 atoms, 40 k-points): from 14 s (bands at 9 k-points) to 44 s (bands at 16 k-points) on 16 vCPUs (Intel Xeon), summing to 90 s.", "r²SCAN+SOC single point with band energies (24 atoms, 24 k-points, with a search for the band edges over many further k-points): 52 s on 16 vCPUs (Intel Xeon).", "Together these used 44 vCPU-minutes."]}}